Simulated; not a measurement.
{"formula": "Ba4ZrO6", "space_group": "R-3c", "property": "surface energy and band edges", "of": {"face": "(1 0 -1 1)", "terminations": ["O, with Zr at 0.42 Å beneath it as cut", "O, with Ba at 0.28 Å beneath it as cut"]}, "method": {"name": "r²SCAN on a slab, with HSE06 for the band edges that are marked so", "program": "dft", "known_error": "In our tests on ten faces, ionisation energies were on average 0.4 eV off in HSE06 and 0.8 in r²SCAN, and up to 1.1 and 1.7 too low (MgO), and seven faces' affinities 0.3 and 0.4 eV off on average, and up to 0.9 and 1.2; the surface energy is untested."}, "notes": ["The band edges are the crystal's own, and leave out the face's states in the gap, which either side may hold.", "The cut parts a slightly buckled plane of atoms, and a face that ends in the whole plane can have very different values.", "The cut breaks 20.1 Ba–O (2.64 to 2.97 Å) and 3.7 Zr–O (2.14 Å) bonds per nm², for the two new faces together.", "The slab's two sides differ, so its energy and stress are their means, and any pair of numbers is in the order of the terminations.", "The slab is bare and stoichiometric. A learned potential (PET-OMat) chose its cut and starting positions, from which r²SCAN relaxed it, with its middle held. A reconstruction may have been missed.", "The remaining notes are on the crystal's structure and ground state.", "The gap in r²SCAN is typically 20 to 30% too narrow, by our tests."], "caution": "Some of these results are doubtful; see the notes after them.", "values": {"mean_surface_energy_J_per_m2": 0.86, "ionisation_energy_eV": [5.14, 3.37], "electron_affinity_eV": [1.55, -0.22], "ionisation_energy_hse06_eV": [5.79, 3.98], "electron_affinity_hse06_eV": [1.2, -0.61], "filled_surface_states_above_valence_top_eV": 0.4, "empty_surface_states_below_conduction_bottom_eV": 1.05, "mean_tensile_surface_stress_averaged_over_directions_N_per_m": -0.7, "outer_atoms_move_out_from_slab_middle_A": [{"O": -0.12}, {"O": -0.63}]}, "structure": {"cell": {"a": 10.412, "c": 12.926}, "sites": [["Ba", "6a", 0, 0, 0.25], ["Ba", "18e", 0.3611, 0, 0.25], ["Zr", "6b", 0, 0, 0], ["O", "36f", 0.0234, 0.1772, 0.4036]], "relaxed_in": "r²SCAN", "starting_structure": "a calculated one from the Materials Project", "slab": {"atoms": 66, "thickness_A": 22.2, "surface_cell": {"a": 7.4, "b": 7.4, "gamma": 90.5}}}, "ground_state": {"method": "r²SCAN", "program": "dft", "energy_above_hull_meV_per_atom": 53, "magnetic_order": "none"}, "notes_on_the_results": {"notes": ["Relaxing moves O atoms by up to 1.0 Å, so the values are of a face that has rearranged, and may no longer end as it was cut.", "The lowest of the face's empty states lies only 0.83 eV under the lower of the two vacuum levels. If it's on that side, it may reach well outside the face.", "Another cut of this face gives 0.81 J/m², as the mean of its two sides."]}, "run_times": {"this_property": ["The learned potential PET-OMat, first guess at the structure, which DFT may not use (22 atoms): 9 s on 4 vCPUs (AMD EPYC).", "The learned potential PET-OMat, screening and relaxations of candidate slabs, 3 runs (at most 128 atoms): from 2.0 min (1 face) to 4.8 min (12 faces) on 16 vCPUs, summing to 8.8 min.", "r²SCAN relaxation in a fixed cell (44 atoms, 6 k-points, cell with vacuum, 5 steps): 17 s on 16 vCPUs (AMD EPYC).", "r²SCAN single point, 3 runs: from 15 s (22 atoms, 36 k-points) to 74 s (44 atoms, 6 k-points, cell with vacuum) on 4 vCPUs, summing to 1.8 min.", "r²SCAN relaxation in a fixed cell, 12 runs (cell with vacuum): from 26 s (66 atoms, 6 k-points, 6 steps) to 86 s (66 atoms, 9 k-points, 8 steps) on 16 vCPUs (AMD EPYC), summing to 9.2 min.", "r²SCAN single point, 20 runs: from 10 s (44 atoms, 16 k-points) to 43 s (66 atoms, 9 k-points, cell with vacuum) on 16 vCPUs (AMD EPYC), summing to 7.9 min.", "r²SCAN single point, 4 runs: from 19 s (22 atoms, 30 k-points) to 40 s (44 atoms, 4 k-points, cell with vacuum) on 4 vCPUs (AMD EPYC), summing to 2.1 min.", "r²SCAN single point with band energies, 6 runs (66 atoms, cell with vacuum): from 43 s (6 k-points, bands at 17 k-points) to 98 s (9 k-points, bands at 20 k-points) on 16 vCPUs, summing to 7.1 min.", "r²SCAN single point with band energies (22 atoms, 3×3×3 k-mesh, bands at 1 k-point): 12 s on 4 vCPUs (AMD EPYC).", "HSE06 single point with band energies (22 atoms, 3×3×3 k-mesh, bands at 2 k-points): 25 s on 16 vCPUs (AMD EPYC).", "HSE06 single point, 6 runs (44 atoms, 4 k-points, cell with vacuum): 52 to 91 s each on 16 vCPUs (AMD EPYC), summing to 6.4 min.", "Together these used 11 vCPU-hours.", "These runs were for 7 cuts of its faces together."]}}